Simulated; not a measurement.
{"what": "The passage of one Ga atom through graphene with a four-atom hole (one C and its three neighbours) whose 6 rim atoms each carry one H.", "series": ["Metals through graphene with a four-atom hole (one C and its three neighbours) whose 6 rim atoms each carry one H (the metal changes)", "Ga through openings in graphene (the opening changes)"], "method": "Plane-wave PAW DFT in our DFT code, with a smooth cutoff about 510 eV, Gaussian smearing of 0.05 eV, a dipole correction and a search for lower electronic states at each minimum and top. Structures, and every value that names no other method, are from r²SCAN+rVV10 on a shifted 2×2 k-mesh, at its own lattice constant. The values of HSE06+rVV10, rev-vdW-DF2, RPBE are single points at those structures, and not their own minima or saddles. HSE06's rVV10 has our DFT code's own fitted damping. RPBE has no dispersion. Each value under energies includes the change that r²SCAN+rVV10 gave on a shifted 4×4 k-mesh. The periodic cell is neutral, with one guest, and the sheet free-standing, with no substrate, metal film or field. Energies are static, with no zero-point or thermal terms, and with collinear spin and no spin–orbit coupling.", "search": "The learned potential PET-MAD-S 1.6 proposed the structures: it dropped the atom on up to ten spots of each face (or of one, where they're alike) and put it at 16 random places in the sheet, all within 3.0 Å of the defect's middle, and relaxed 3 ways through, of which 1 had its minima relaxed in DFT. The minima and tops given here were then relaxed in r²SCAN+rVV10, with every atom free and the cell fixed, the tops by a climbing elastic band. The atom was also dropped into the widest channel in r²SCAN+rVV10 itself. The path is the lowest over all those hops, which may be joined through copies by symmetry. Hops that looked far lower than the highest weren't climbed. No path was tried on which the atom stays behind in place of one of the sheet's, so a lower route may exist.", "lab_check": "The barriers are unchecked, as we found no measured one for a metal's passage through a known opening. Against related measurements, mostly on supported sheets or bulk crystals, r²SCAN+rVV10 missed two of our marks. Taking a top under the free atom's energy plus 0.3 eV as passable, it gave 4 of 5 reported outcomes (3 of them inferred with DFT's help), but not the only one that was blocked, Au at bilayer silica. For K on graphene it gave a binding 46% (0.46 eV) stronger, and a height just over 7% lower, than those on graphite, against marks of 25% and 7%. It met our marks on 6 bond lengths in graphene's holes (1.2% off on average; 4 are EXAFS fits of N-doped carbon powders) and on adatoms' sites and magnetism (5 of 6 right, but not Co's site).", "known_errors": "The search can miss a lower path or minimum. A second one, with other random starts and twice the effort, moved 5 of 58 random cases' barriers by over 0.1 eV: one down by 0.4 eV (53%), and four up by 8 to 14%. Another learned potential led DFT to a barrier over 0.1 eV lower in 2 of 27 (by 4 to 5%), and to such a deeper minimum in 1 of 28 (by 7% of its binding). Cells about twice as large moved 10 barriers by 0.05 eV on average (1.5% of their mean, but 45% of the smallest), and their binding energies by up to 7%, though the cases that depend most on the k-mesh weren't among them. In 4 cases VASP, on the same structures, differed by up to 0.02 eV in the barrier (at most 8%) and up to 0.13 eV in the binding energy (29% of that one).", "definitions": "A minimum counts if the guest has pulled none of the sheet's atoms from its place and lies within 3.8 Å of the defect's axis, or else only where no other was found. A landing is the lowest such one that an atom dropped from that side relaxed into, which can lie within the sheet, or at which the proposed paths stopped at over 0.5 Å from the middle on that side, if the way from there has the same top. A barrier is the path's top over that landing, so it leaves out the energy to get away again afterwards. The binding energy is the free atom's and the empty sheet's, less that of the deepest minimum that counts, which needn't lie on the path. A height is over the sheet's middle plane, as that lies about the atom. The solid metal is α-Ga.", "empty_sheet": {"cell": "C68H6", "unstrained_lattice_constant_A": 2.455, "faces_are_alike": true, "widest_straight_channel_radius_to_the_nuclei_A": 1.66, "buckling_A": 1.85, "cell_moment_muB": {"r²SCAN+rVV10": 2.0, "HSE06+rVV10": 2.0, "rev-vdW-DF2": 2.0, "RPBE": 2.0}, "work_function_of_the_upper_face_eV": 4.23, "about": "This is the lowest form that was found from starts near the plain cut. One whose atoms have hopped to other sites could be lower.", "largest_move_as_the_opening_relaxed_A": 1.59}, "free_atom_moment_muB": {"r²SCAN+rVV10": 1.0, "HSE06+rVV10": 1.0, "rev-vdW-DF2": 1.0, "RPBE": 1.0}, "energies": {"barrier_from_above_eV": {"r²SCAN+rVV10": 1.56, "HSE06+rVV10": 1.65, "rev-vdW-DF2": 1.58, "RPBE": 1.54}, "binding_energy_eV": {"r²SCAN+rVV10": 1.81, "HSE06+rVV10": 1.88, "rev-vdW-DF2": 1.89, "RPBE": 1.32}, "top_over_the_free_atom_eV": {"r²SCAN+rVV10": -0.26, "HSE06+rVV10": -0.23, "rev-vdW-DF2": -0.31, "RPBE": 0.22}, "deepest_minimum_over_the_solid_metal_eV": {"r²SCAN+rVV10": 1.22}, "top_over_the_solid_metal_eV": {"r²SCAN+rVV10": 2.77}, "deepest_minimum_over_an_adatom_on_the_perfect_sheet_eV": {"r²SCAN+rVV10": -0.83, "HSE06+rVV10": -0.88, "rev-vdW-DF2": -0.87, "RPBE": -0.84}, "top_over_an_adatom_on_the_perfect_sheet_eV": {"r²SCAN+rVV10": 0.73, "HSE06+rVV10": 0.77, "rev-vdW-DF2": 0.71, "RPBE": 0.7}}, "agreement": {"barrier_from_above": "The 4 functionals span 0.11 eV (7% of r²SCAN+rVV10's value), and agree on the sign.", "binding_energy": "The 4 functionals span 0.57 eV (31% of r²SCAN+rVV10's value), and agree on the sign.", "top_over_the_free_atom": "The 4 functionals span 0.53 eV (204% of r²SCAN+rVV10's value), and differ in sign."}, "rates": {"about": "log₁₀ of the passages a second of an atom at the upper landing, by Arrhenius's law with an assumed, and not calculated, attempt frequency of 10¹³ per second. It leaves out getting away on the far side, and the atom's leaving by easier ways.", "at_100_C": {"r²SCAN+rVV10": -8.1, "HSE06+rVV10": -9.3, "rev-vdW-DF2": -8.3, "RPBE": -7.8, "spread_in_decades": 1.5}, "at_400_C": {"r²SCAN+rVV10": 1.3, "HSE06+rVV10": 0.6, "rev-vdW-DF2": 1.2, "RPBE": 1.5, "spread_in_decades": 0.8}}, "landing_from_above": {"height_A": 1.79, "nearest_neighbours_A": {"C": [2.45, 2.45, 2.56, 2.56, 2.66]}, "guest_hirshfeld_moment_muB": 0.01, "guest_bader_charge_e": 0.54, "largest_move_of_a_sheet_atom_A": 1.68, "cell_moment_muB": {"r²SCAN+rVV10": 1.0, "HSE06+rVV10": 1.0, "rev-vdW-DF2": 1.0, "RPBE": 1.0}, "work_function_of_the_upper_face_eV": 4.24}, "top_of_the_path": {"height_A": 0.0, "nearest_neighbours_A": {"C": [2.08, 2.09]}, "guest_hirshfeld_moment_muB": 0.09, "guest_bader_charge_e": 0.72, "largest_move_of_a_sheet_atom_A": 1.1, "cell_moment_muB": {"r²SCAN+rVV10": 1.0, "HSE06+rVV10": 1.0, "rev-vdW-DF2": 0.93, "RPBE": 0.99}, "work_function_of_the_upper_face_eV": 4.21, "energy_of_bending_the_sheet_alone_eV": 1.81}, "path": {"about": "From above to below, in r²SCAN+rVV10, without the finer mesh. Energies count from the landing from above, and the images' include the smearing's entropy.", "steps": [{"minimum_eV": 0.0, "height_A": 1.79, "nearest_neighbours_A": {"C": [2.45, 2.45, 2.56, 2.56, 2.66]}}, {"hop": "climbed", "top_eV": 1.56, "images_height_A": [1.79, 1.96, 1.85, 1.56, 0.0, -1.54, -1.73, -1.94, -1.79], "images_eV": [0.0, 0.22, 0.47, 1.05, 1.56, 1.05, 1.12, 0.32, 0.0], "images_cell_moment_muB": [1.0, 1.0, 1.0, 1.0, 1.0, 1.0, 1.0, 1.0, 1.0], "its_dips_relaxed": [{"minimum_eV": 1.0, "height_A": -1.72, "nearest_neighbours_A": {"C": [2.11]}}]}, {"minimum_eV": 0.0, "height_A": -1.79, "nearest_neighbours_A": {"C": [2.45, 2.45, 2.56, 2.56, 2.66]}}], "crosses_this_far_from_the_axis_A": 0.9}, "structures": {"about": "Cartesian positions in Å, from r²SCAN+rVV10, of the guest and of 24 of the sheet's atoms about its way.", "cell": [[14.728, 0.0, 0.0], [-7.364, 12.755, 0.0], [0.0, 0.0, 14.0]], "empty": ["C -1.37 2.21 0.92", "C -1.26 3.55 0.54", "C 1.23 -2.29 -0.92", "C 2.45 -2.87 -0.54", "C 2.52 0.05 -0.02", "C 3.68 -0.70 -0.20", "C 1.30 2.16 0.02", "C 2.51 1.45 0.00", "C 1.24 3.54 0.20", "C -3.67 -0.69 0.25", "C -3.65 -2.11 0.00", "C -2.43 -2.83 -0.25", "C -2.55 0.05 0.67", "C -3.72 2.15 0.33", "C -2.54 1.46 0.68", "C 0.00 -4.30 -0.33", "C -1.23 -2.23 -0.67", "C -0.01 -2.93 -0.68", "H -1.23 -1.19 -0.97", "H -1.65 -0.47 0.97", "H -0.54 1.70 1.38", "H 0.41 1.59 -0.18", "H 1.58 -0.44 0.17", "H 1.20 -1.31 -1.38"], "landing_from_above": ["Ga 1.92 -1.11 1.20", "C -1.31 2.17 0.70", "C -1.24 3.53 0.37", "C 1.17 -2.29 -0.81", "C 2.44 -2.88 -0.58", "C 2.57 0.13 -0.81", "C 3.71 -0.68 -0.57", "C 1.33 2.22 -0.49", "C 2.53 1.52 -0.48", "C 1.24 3.55 -0.06", "C -3.68 -0.70 0.36", "C -3.67 -2.12 0.16", "C -2.45 -2.85 -0.06", "C -2.53 0.04 0.69", "C -3.72 2.15 0.39", "C -2.51 1.45 0.63", "C -0.01 -4.31 -0.10", "C -1.26 -2.27 -0.50", "C -0.05 -2.95 -0.48", "H -1.26 -1.24 -0.85", "H -1.62 -0.47 0.97", "H -0.41 1.64 0.97", "H 0.44 1.71 -0.84", "H 1.79 -0.17 -1.47", "H 1.04 -1.47 -1.48"], "top_of_the_path": ["Ga -0.80 -0.47 0.00", "C -1.40 2.25 1.12", "C -1.26 3.58 0.69", "C 1.24 -2.34 -1.13", "C 2.47 -2.88 -0.70", "C 2.54 0.06 -0.14", "C 3.70 -0.69 -0.33", "C 1.33 2.17 0.12", "C 2.53 1.46 -0.01", "C 1.25 3.55 0.31", "C -3.68 -0.70 0.33", "C -3.63 -2.10 0.00", "C -2.44 -2.84 -0.32", "C -2.58 0.02 0.97", "C -3.71 2.17 0.44", "C -2.56 1.50 0.91", "C 0.02 -4.30 -0.43", "C -1.27 -2.25 -0.97", "C 0.02 -2.97 -0.91", "H -1.50 -1.72 -1.89", "H -2.22 -0.44 1.89", "H -0.55 1.75 1.57", "H 0.42 1.60 -0.02", "H 1.60 -0.43 0.00", "H 1.24 -1.36 -1.58"]}, "run_times": ["relaxation with r²SCAN+rVV10 in our DFT code (2 atoms): 4 s on 8 vCPUs (AMD EPYC).", "starting structures, relaxed by the learned potential PET-MAD-S 1.6 (74 atoms): 132 s on 4 vCPUs (AMD EPYC).", "r²SCAN+rVV10 relaxations in our DFT code, with searches for lower electronic states, 18 runs (74 to 75 atoms): 225 to 716 s each on 16 vCPUs (AMD EPYC, Intel Xeon).", "a search for resting places and paths, by the learned potential PET-MAD-S 1.6 (75 atoms): 444 s on 8 vCPUs (AMD EPYC).", "r²SCAN+rVV10 climbing elastic band in our DFT code, with a search for lower electronic states at its top (75 atoms): 1,231 s on 16 vCPUs (AMD EPYC).", "single points in our DFT code, with searches for lower electronic states, by r²SCAN+rVV10, rev-vdW-DF2, RPBE, 4 runs (1 to 75 atoms): 297 to 723 s each on 16 vCPUs (AMD EPYC, Intel Xeon).", "HSE06+rVV10 single point in our DFT code, started from r²SCAN+rVV10's, with searches for lower electronic states, 2 runs (75 atoms): 44 to 48 s each on one H100.", "single points in our DFT code, with searches for lower electronic states, by r²SCAN+rVV10 (74 atoms): 342 s on 16 vCPUs (Intel Xeon).", "HSE06+rVV10 single point in our DFT code, started from r²SCAN+rVV10's, with searches for lower electronic states, 2 runs (1 to 74 atoms): 30 to 47 s each on one H200.", "r²SCAN+rVV10 relaxation of the solid metal in our DFT code (4 atoms): 29 s on 8 vCPUs (Intel Xeon)."]}